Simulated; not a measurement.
{"formula": "Li3PuN3", "space_group": "I4/mmm", "property": "band gap", "method": {"name": "HSE06, without phonons or spin–orbit coupling", "program": "dft", "known_error": "We have no test on such magnets, and in our tests on four magnetic dioxides of actinides HSE06 missed the measured gap by 0.3 eV on average."}, "notes": ["The least direct gap is taken within one spin.", "HSE06 with spin–orbit coupling isn't set up here for magnets.", "Spin–orbit coupling, which is left out, splits a partly filled f shell, and may change this gap markedly.", "Coordinates of k are in the reciprocal axes of the conventional cell.", "The remaining notes are on the crystal's structure and ground state.", "A partly filled 5f shell has several states in r²SCAN, and a calculation can end in one that is up to 0.1 eV per atom above the lowest, with another gap and another ranking of the magnetic orders. In our tests, r²SCAN's volumes for metals with moments on plutonium ran from 6% too small to 10% too large. An order of the 5f electrons can distort a crystal far more here than it really does: in our tests it strained a cubic one by 3.5%.", "The ground state's moments on plutonium are the spins alone, without the orbital moments that spin–orbit coupling brings. The real moments on plutonium, and their order, may be quite different, and in many such metals they vanish.", "DFT can miss strong correlation in the 5f bands of plutonium, so the real states at the Fermi level may be quite different.", "r²SCAN can give a metal moments that are too large, or that the real one lacks, and can choose the wrong order."], "caution": "The crystal's structure or ground state is in some doubt; see the notes after the results.", "values": {"band_gap_eV": 1.28, "gap_type": "indirect", "valence_top_at": "zone-boundary point k = (0.5, 0, 0.5)", "conduction_bottom_at": "Γ", "least_direct_gap_eV": 1.45, "least_direct_gap_at": "Γ", "band_gap_with_spin_orbit_eV": null}, "structure": {"cell": {"a": 6.11, "c": 8.614}, "sites": [["Li", "4c", 0, 0.5, 0], ["Li", "8f", 0.25, 0.25, 0.25], ["Pu", "2a", 0, 0, 0], ["Pu", "2b", 0, 0, 0.5], ["N", "4e", 0, 0, 0.2329], ["N", "8h", 0.2663, 0.2663, 0]], "relaxed_in": "r²SCAN", "starting_structure": "a calculated one from the Alexandria database"}, "ground_state": {"method": "r²SCAN", "program": "dft", "energy_above_hull_meV_per_atom": 0, "band_gap_eV": 0.0, "band_gap_with_spin_orbit_eV": 0.0, "magnetic_order": "ferrimagnetic", "kind_of_order_is_decided_in_this_method": false}, "notes_on_the_results": {"notes": ["Both edges belong to the majority spin.", "The structure was relaxed as a metal's, since r²SCAN leaves it no gap.", "The remaining notes are on the crystal's structure and ground state.", "The crystal's relaxation began in space group Pm-3m with 7 atoms in the primitive cell, and didn't keep that symmetry.", "The magnetic order is undecided, since the orders that were compared may have ended in different structures or states.", "The ground state's bands, in r²SCAN, touch or overlap only slightly, and that functional can close a real gap."]}, "run_times": {"this_property": ["HSE06 single point with band energies (14 atoms, 5×5×5 k-mesh, bands at 12 k-points, spin-polarised): 10 min on 16 vCPUs (Intel Xeon).", "PBEsol+U single point, 8 runs (14 atoms, 16 k-points, spin-polarised): 9 to 43 s each on 4 vCPUs (Intel Xeon), summing to 3.0 min.", "PBEsol+U search for the lowest filling of the orbitals (14 atoms, 16 k-points, spin-polarised, light settings): 47 s on 4 vCPUs (Intel Xeon).", "HSE06 single point, with its SCF unconverged (14 atoms, 5×5×5 k-mesh, spin-polarised): 76 s on 16 vCPUs (Intel Xeon).", "HSE06 single point (14 atoms, 5×5×5 k-mesh, spin-polarised): 5.7 min on 16 vCPUs (Intel Xeon).", "Together these used 4.9 vCPU-hours."]}}